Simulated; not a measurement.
{"material": "amorphous SiO₂/largely crystalline HfO₂ with an oxide layer of 50% In and 50% Nd", "family": "dipole layers between amorphous silica and largely crystalline hafnia", "design": {"dopant": "Nd", "codopant": "In", "share": 50}, "added_cations_1e14_per_cm2": {"In": 3.63, "Nd": 3.63}, "method": "Learned potentials made this structure. NEP89 quenched the two films, and PET-MAD relaxed them, and then, with every mass set to 25 u, melted the middle of the stack at 5000 K, held it at 3200 K for 4.5 ps, cooled it to 1400 K in 9 ps and then to 100 K, and relaxed it. r²SCAN in our DFT code at 500 eV (PAW, Γ point, dipole correction) then relaxed it for up to 12 steps, towards 0.12 eV/Å. Atoms tagged 0 stayed where the potentials put them, and those tagged 2 moved as one body. The undoped stacks' and crystalline oxides' values were calculated beforehand in our DFT code, with the same PAW files. A threshold shift is the vacuum step of a blank, which is the same stack with a layer of HfO₂, less this stack's. The learned potential is poor for open 4f shells, so it melted La in place of Nd, and only the DFT relaxation tells the two apart. There Nd is trivalent, with its 4f electrons held in the core, so their levels are left out of the gap.", "check_against_measurements": "This method missed its check: for six elements, differences between mean shifts were 0.32 V off, where 0.25 was allowed and predicting no change gives 0.44. That supports a large change's direction, and not its size. The other quantities are unchecked. No measured shift was compared for In. No measured shift was compared for Nd.", "limits": "There is no silicon channel, gate metal or fixed charge, and the layer was put at the interface by hand. The potentials have no explicit long-range electrostatics. PET-MAD's energies favour large dipoles more than r²SCAN's do, so it probably exaggerates differences between layers. The slab's free faces can set its gap. The melt's height is fixed by an assumed volume for each oxide, which the added thickness mostly repeats.", "note": "This is one small glass. Its step scatters from glass to glass by 0.6 to 1.2 V, depending on the layer, so only the mean of many is a prediction. A state's shares are as our DFT code divides it among the atoms, and another division would give other shares.", "caution": "Some of these results are doubtful; see the notes after them.", "zero_of_the_shifts": "The blank only adds HfO₂ to HfO₂, which should shift nothing, yet its vacuum step lies 0.26 ± 0.05 V from that of the stack with no layer, for an unknown cause. So the zero of these shifts is unsure by about that much, and those from the blank were mostly more negative than the measured ones.", "threshold_shift_of_all_cells_V": {"mean": -0.443, "standard_error": 0.072, "cells": 127, "mean_from_the_stack_with_no_layer": -0.181}, "r2SCAN": {"vacuum_step_hafnia_less_silica_eV": -2.606, "slab_gap_eV": 3.078, "highest_filled_state_shares": {"Si": 0.04, "O": 0.95, "Hf": 0.0, "In": 0.01, "Nd": 0.0}, "lowest_empty_state_shares": {"Si": 0.02, "O": 0.55, "Hf": 0.11, "In": 0.29, "Nd": 0.03}, "threshold_shift_V": 0.631, "largest_force_left_eV_per_angstrom": 0.082, "dopants": {"In": {"effective_coordination_number": 4.58, "oxygen_bond_angstrom": 2.101, "share_of_its_oxygens_on_Si": 0.42, "share_of_its_oxygens_on_Hf": 0.63}, "Nd": {"effective_coordination_number": 5.37, "oxygen_bond_angstrom": 2.395, "share_of_its_oxygens_on_Si": 0.47, "share_of_its_oxygens_on_Hf": 0.53}}, "Si_O_Si_bridges": 40, "oxygens_on_one_Si": 16, "O_O_bonds": 0}, "structure_from_the_learned_potentials": {"cell_angstrom": [10.5, 10.5, 29.0], "elements": "Si Si O O O Si O Si Si O O Si O O Si O O O O O O Si O O Si Si Si Si O O O Si O O O O Si O Si O O O O O Si O O O Si O O Si O Si O O Si O O O Si O Si O O O O O Si O Si O O O O Hf O Hf O Hf O O Hf O Hf Hf O O Hf O O O Hf O Hf O Hf O O O Hf O Hf O Hf Hf O Hf O O O O O O O O O O O O Hf O O O O Hf Hf O O Hf O O O Hf Hf Hf O Hf O O Hf O O O O In In Nd O Nd Nd O O O In O O O O O Nd In O O", "tags": "01101100010001111011011010111101100111011111110010010011101000001100010021211111222212222112121221111122111221211121212122121212122221222111221111111111111111111111", "positions_angstrom": [[5.265, 9.789, 6.102], [7.594, 5.729, 9.151], [1.822, 5.269, 13.501], [4.364, 3.748, 6.507], [8.62, 5.129, 10.276], [2.011, 5.472, 11.896], [2.082, 4.79, 7.157], [4.171, 7.804, 8.115], [0.012, 1.104, 6.829], [5.379, 0.132, 10.56], [4.382, 6.175, 7.835], [0.307, 8.926, 5.837], [2.952, 1.602, 7.312], [4.417, 0.772, 14.76], [9.098, 8.923, 10.936], [7.755, 2.174, 12.325], [7.113, 5.968, 12.598], [5.263, 8.869, 7.479], [10.038, 2.993, 11.11], [8.921, 10.416, 10.452], [6.665, 4.502, 8.628], [3.815, 8.015, 11.282], [1.798, 2.929, 9.051], [0.81, 10.486, 5.941], [0.059, 9.971, 13.181], [8.231, 9.89, 6.074], [9.544, 8.178, 15.68], [6.718, 7.128, 11.6], [3.05, 4.364, 11.304], [9.802, 0.887, 13.006], [0.596, 0.721, 8.327], [5.407, 1.256, 15.938], [9.543, 3.475, 13.666], [3.448, 6.298, 5.466], [4.139, 8.991, 5.176], [7.725, 8.421, 11.688], [3.885, 0.43, 10.99], [7.635, 2.341, 9.56], [2.056, 1.378, 8.645], [2.661, 6.972, 11.708], [9.44, 8.016, 9.651], [10.144, 9.148, 14.547], [6.652, 6.743, 10.01], [4.658, 3.893, 13.296], [10.069, 4.412, 10.264], [3.732, 1.795, 11.867], [1.498, 8.148, 5.046], [10.365, 4.466, 8.634], [9.366, 2.368, 12.479], [6.758, 9.815, 5.416], [2.825, 8.132, 7.257], [6.309, 3.169, 9.414], [8.307, 6.558, 7.927], [2.994, 7.885, 5.649], [3.948, 8.082, 9.68], [2.821, 0.515, 9.767], [4.215, 3.37, 11.835], [8.932, 0.849, 6.466], [10.316, 8.889, 12.012], [9.318, 9.075, 5.148], [3.603, 5.219, 6.727], [0.397, 2.699, 6.718], [4.455, 2.186, 7.113], [5.073, 0.924, 6.276], [5.529, 3.46, 10.852], [0.642, 5.358, 11.051], [5.297, 2.321, 8.512], [10.45, 8.149, 7.256], [1.056, 3.74, 7.827], [5.194, 7.597, 12.006], [9.045, 8.014, 8.085], [8.076, 9.159, 7.507], [2.153, 5.803, 23.894], [2.258, 5.569, 16.48], [9.148, 5.803, 23.891], [9.176, 8.776, 18.495], [5.402, 0.211, 17.205], [3.921, 5.999, 19.866], [5.509, 7.199, 19.741], [7.328, 0.932, 19.909], [9.142, 2.994, 23.95], [2.147, 0.553, 23.9], [0.4, 1.845, 23.528], [0.404, 0.591, 21.944], [9.133, 3.407, 18.533], [9.155, 9.682, 22.431], [9.153, 0.554, 23.902], [0.399, 3.318, 22.142], [3.901, 7.093, 23.526], [5.584, 1.934, 20.013], [9.212, 9.926, 20.304], [5.65, 8.243, 23.953], [7.329, 6.013, 19.791], [5.646, 0.553, 23.887], [3.1, 9.901, 14.341], [7.408, 0.586, 21.944], [2.151, 4.431, 22.423], [9.116, 4.739, 20.26], [0.841, 2.37, 18.721], [10.272, 0.002, 18.016], [5.46, 3.243, 18.45], [3.789, 9.344, 18.666], [9.146, 4.428, 22.424], [7.386, 5.839, 21.944], [0.501, 5.91, 19.828], [3.931, 0.563, 19.739], [8.308, 9.024, 16.336], [5.644, 4.433, 22.427], [2.153, 2.995, 23.951], [7.512, 4.829, 18.148], [2.151, 8.245, 23.952], [0.239, 4.796, 18.128], [3.522, 2.282, 18.654], [4.088, 4.824, 18.243], [7.405, 8.564, 22.141], [1.81, 3.03, 16.192], [5.646, 5.801, 23.905], [7.524, 7.506, 18.333], [3.888, 0.584, 21.939], [2.058, 10.445, 20.265], [5.651, 9.674, 22.423], [5.643, 2.993, 23.951], [2.172, 4.591, 20.244], [3.902, 8.56, 22.133], [7.37, 2.265, 18.247], [3.896, 1.844, 23.52], [2.231, 3.862, 17.966], [3.898, 3.307, 22.126], [2.195, 6.974, 19.322], [7.4, 7.092, 23.528], [0.404, 8.564, 22.131], [0.405, 5.84, 21.939], [7.393, 3.313, 22.132], [0.266, 0.818, 19.871], [0.403, 7.097, 23.522], [2.152, 9.681, 22.425], [3.905, 5.836, 21.942], [5.721, 8.896, 18.295], [9.022, 6.663, 15.354], [9.6, 7.296, 19.757], [7.396, 1.847, 23.522], [9.156, 8.243, 23.954], [5.738, 4.672, 20.243], [3.257, 8.012, 14.831], [2.113, 10.196, 16.086], [7.09, 6.604, 16.463], [7.219, 0.831, 10.814], [2.487, 8.056, 17.131], [7.542, 10.097, 18.411], [0.321, 4.686, 15.203], [7.006, 4.004, 13.638], [6.144, 5.279, 15.351], [3.488, 9.544, 11.88], [1.56, 10.457, 13.337], [8.161, 0.75, 16.671], [5.209, 7.614, 16.871], [0.022, 8.001, 17.002], [9.551, 2.369, 16.676], [5.131, 2.756, 16.529], [6.892, 1.322, 15.241], [3.937, 5.706, 14.842], [0.932, 1.252, 16.704], [9.094, 2.051, 20.061], [5.727, 9.951, 20.271]]}, "structure_after_r2SCAN": {"cell_angstrom": [10.5, 10.5, 29.0], "elements": "Si Si O O O Si O Si Si O O Si O O Si O O O O O O Si O O Si Si Si Si O O O Si O O O O Si O Si O O O O O Si O O O Si O O Si O Si O O Si O O O Si O Si O O O O O Si O Si O O O O Hf O Hf O Hf O O Hf O Hf Hf O O Hf O O O Hf O Hf O Hf O O O Hf O Hf O Hf Hf O Hf O O O O O O O O O O O O Hf O O O O Hf Hf O O Hf O O O Hf Hf Hf O Hf O O Hf O O O O In In Nd O Nd Nd O O O In O O O O O Nd In O O", "tags": "01101100010001111011011010111101100111011111110010010011101000001100010021211111222212222112121221111122111221211121212122121212122221222111221111111111111111111111", "positions_angstrom": [[5.265, 9.789, 6.102], [7.606, 5.724, 9.152], [1.877, 5.347, 13.432], [4.364, 3.748, 6.507], [8.639, 5.132, 10.281], [2.058, 5.532, 11.822], [2.082, 4.79, 7.157], [4.171, 7.804, 8.115], [0.012, 1.104, 6.829], [5.447, 0.194, 10.541], [4.382, 6.175, 7.835], [0.307, 8.926, 5.837], [2.952, 1.602, 7.312], [4.579, 0.979, 14.507], [9.17, 8.999, 10.892], [7.852, 2.273, 12.299], [7.23, 6.067, 12.64], [5.263, 8.869, 7.479], [10.143, 3.075, 11.171], [8.974, 10.479, 10.389], [6.665, 4.502, 8.628], [3.916, 8.057, 11.276], [1.798, 2.928, 9.052], [0.81, 10.486, 5.941], [0.232, 10.102, 13.075], [8.231, 9.89, 6.074], [9.792, 8.393, 15.602], [6.824, 7.189, 11.611], [3.074, 4.405, 11.234], [9.847, 0.968, 13.092], [0.596, 0.721, 8.327], [5.541, 1.544, 15.658], [9.582, 3.597, 13.722], [3.448, 6.298, 5.466], [4.139, 8.991, 5.176], [7.826, 8.488, 11.696], [3.946, 0.487, 10.936], [7.672, 2.358, 9.524], [2.056, 1.378, 8.645], [2.767, 7.011, 11.717], [9.459, 8.032, 9.646], [10.553, 9.13, 14.396], [6.703, 6.758, 10.039], [4.677, 3.996, 13.235], [10.105, 4.456, 10.262], [3.763, 1.851, 11.813], [1.498, 8.148, 5.046], [10.365, 4.466, 8.634], [9.445, 2.473, 12.537], [6.758, 9.815, 5.416], [2.825, 8.132, 7.257], [6.331, 3.16, 9.393], [8.307, 6.558, 7.927], [2.994, 7.885, 5.649], [4.005, 8.105, 9.68], [2.849, 0.515, 9.751], [4.242, 3.423, 11.787], [8.932, 0.849, 6.466], [10.446, 9.038, 11.899], [9.318, 9.075, 5.148], [3.603, 5.219, 6.727], [0.397, 2.699, 6.718], [4.455, 2.186, 7.113], [5.073, 0.924, 6.276], [5.581, 3.484, 10.844], [0.684, 5.46, 10.987], [5.297, 2.321, 8.512], [10.45, 8.149, 7.256], [1.056, 3.74, 7.827], [5.286, 7.647, 12.022], [9.045, 8.014, 8.085], [8.076, 9.159, 7.507], [2.393, 6.1, 23.753], [2.46, 5.788, 16.298], [9.388, 6.1, 23.75], [9.433, 9.076, 18.366], [5.988, 0.313, 16.67], [4.166, 6.287, 19.707], [5.759, 7.484, 19.548], [7.533, 1.212, 19.772], [9.382, 3.291, 23.809], [2.387, 0.85, 23.759], [0.639, 2.142, 23.387], [0.643, 0.888, 21.803], [9.379, 3.621, 18.43], [9.395, 9.979, 22.29], [9.393, 0.852, 23.761], [0.639, 3.615, 22.001], [4.14, 7.39, 23.385], [5.761, 2.183, 19.89], [9.477, 10.177, 20.185], [5.89, 8.54, 23.812], [7.635, 6.366, 19.605], [5.886, 0.85, 23.746], [3.237, 10.1, 14.129], [7.648, 0.883, 21.803], [2.391, 4.728, 22.282], [9.372, 4.957, 20.127], [0.963, 2.697, 18.633], [10.849, 0.065, 18.027], [5.592, 3.499, 18.364], [4.071, 9.797, 18.31], [9.386, 4.726, 22.283], [7.626, 6.136, 21.803], [0.712, 6.206, 19.659], [4.126, 0.824, 19.636], [8.771, 9.511, 16.209], [5.883, 4.73, 22.286], [2.393, 3.292, 23.81], [7.804, 5.172, 17.989], [2.39, 8.542, 23.811], [0.435, 5.085, 17.962], [3.631, 2.546, 18.649], [4.259, 5.077, 18.123], [7.645, 8.861, 22.0], [1.849, 3.252, 16.08], [5.886, 6.098, 23.764], [7.747, 7.832, 18.06], [4.128, 0.881, 21.798], [2.311, 10.634, 20.186], [5.891, 9.972, 22.282], [5.883, 3.29, 23.81], [2.359, 4.921, 20.111], [4.141, 8.857, 21.992], [7.515, 2.603, 18.15], [4.135, 2.141, 23.379], [2.394, 4.123, 17.796], [4.137, 3.604, 21.984], [2.414, 7.278, 19.141], [7.64, 7.39, 23.387], [0.643, 8.861, 21.99], [0.645, 6.138, 21.798], [7.633, 3.61, 21.991], [0.534, 1.078, 19.752], [0.643, 7.394, 23.381], [2.392, 9.978, 22.284], [4.145, 6.134, 21.801], [5.973, 9.166, 18.058], [9.106, 6.934, 15.325], [9.639, 7.482, 19.635], [7.636, 2.144, 23.381], [9.395, 8.54, 23.813], [5.96, 4.962, 20.098], [3.406, 8.226, 14.678], [2.287, 10.416, 15.875], [7.189, 6.64, 16.349], [7.293, 0.892, 10.832], [2.7, 8.337, 16.952], [7.823, 10.394, 18.299], [0.446, 4.923, 15.111], [7.002, 4.053, 13.55], [6.141, 5.316, 15.31], [3.592, 9.592, 11.854], [1.697, 10.712, 13.126], [8.129, 1.047, 16.414], [5.35, 7.81, 16.756], [0.258, 8.13, 16.92], [9.693, 2.424, 16.643], [5.071, 2.821, 16.537], [6.98, 1.996, 15.002], [4.029, 5.95, 14.618], [1.067, 1.412, 16.532], [9.303, 2.258, 19.92], [5.941, 10.208, 20.104]]}, "notes_on_the_results": {"known_limit": "Where our DFT code holds a lanthanide's 4f shell in the core, it uses pslibrary's PAW files with an added f projector. That projector was set by agreement with VASP, so a repeat in VASP isn't wholly independent. "}, "run_times": ["melt and quench of 2 cells with the learned potential PET-MAD, 64 runs (164 atoms): 2,757 to 4,960 s each on 4 vCPUs (AMD EPYC, Intel Xeon).", "r²SCAN relaxation in our DFT code, 127 runs (164 atoms): 118 to 1,465 s each on 16 vCPUs (AMD EPYC, Intel Xeon).", "HSE06 single point in our DFT code, 4 runs (164 atoms): 840 to 1,235 s each on 16 vCPUs (Intel Xeon)."]}